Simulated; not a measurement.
{"formula": "FeTe2", "space_group": "Pa-3", "property": "magnetic ground state among collinear orders", "method": {"name": "r²SCAN", "program": "dft", "known_error": "On metals of V to Ni other than oxides and halides in our tests, it told rightly whether a magnet has a net moment or is an antiferromagnet in 82 of 96, made strong magnets' net moments 14% too large on average, and gave moments to 13 of 22 that have no magnetic order. Its competing phases and elements may have used one too. Put on one zero, their energies agreed within 0.13 meV per atom in nine of ten, but about one magnetic run in fifty ended in another state."}, "notes": ["The moments are spins alone, and a site's is that within a sphere whose radius is about 0.4 of its atom's shortest bond.", "The values with spin–orbit coupling rest on a further run, with no atom moved and the spins started along c. All the others leave it out.", "r²SCAN can give a metal moments that are too large, or that the real one lacks, and can choose the wrong order."], "caution": "Some of these results are doubtful; see the notes after them.", "values": {"magnetic_order": "antiferromagnetic", "kind_of_order_is_decided_in_this_method": true, "net_moment_μB_per_formula_unit": 0.0, "site_moments_μB": {"Fe": [3.18, -3.18]}, "with_spin_orbit": {"sizes_of_spin_moments_μB": {"Fe": 3.17}}, "without_it_on_the_same_k_points": {"sizes_of_spin_moments_μB": {"Fe": 3.17}}, "list_of_orders": [{"order": "the ground state's order (spins opposed in 2/3 of the Fe–Fe pairs at 4.71 Å and none at 6.67 Å)", "energy_meV_per_magnetic_atom": -142}, {"order": "spins opposed in 2/3 of the Fe–Fe pairs at 4.71 Å and 1/3 at 6.67 Å", "energy_meV_per_magnetic_atom": -110}, {"order": "spins opposed in 1/3 of the Fe–Fe pairs at 4.71 Å and 1/3 at 6.67 Å", "energy_meV_per_magnetic_atom": -53}, {"order": "spins opposed in half of the Fe–Fe pairs at 4.71 Å and all at 6.67 Å", "energy_meV_per_magnetic_atom": -45}, {"order": "parallel spins", "energy_meV_per_magnetic_atom": 0}]}, "structure": {"cell": {"a": 6.667}, "sites": [["Fe", "4a", 0, 0, 0], ["Te", "8c", 0.3775, 0.3775, 0.3775]], "relaxed_in": "r²SCAN", "starting_structure": "a calculated one from the Materials Project"}, "ground_state": {"method": "r²SCAN", "program": "dft", "energy_above_hull_meV_per_atom": 47}, "notes_on_the_results": {"notes": ["By their coarse meshes of k-points, the list's energies can be several meV off.", "Another structure of this formula, one from the Materials Project in space group Pnnm, lies 23 meV per atom below the crystal.", "Spins are opposed in 2/3 of the Fe–Fe pairs at 4.71 Å and in none at 6.67 Å. The spins form alternating (100) layers, 3.3 Å apart.", "This is the lowest state found from 13 collinear starts. The list's distances and energies, per Fe, are from rougher runs with fewer k-points, on one structure close to the final one. With the two compared states relaxed and with the full k-points, this state lies 66 meV per Fe below parallel spins.", "In its magnetic order, a distortion strains the crystal by up to 0.4% and shifts atoms by up to 0.03 Å, which is averaged out in the structure that is given. Before that averaging, Fe has 6 Te (2 at 2.75, 2 at 2.77 and 2 at 2.79 Å)."]}}